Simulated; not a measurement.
{"formula": "CrB4", "space_group": "Pnnm", "property": "relaxed structure and formation energy", "method": {"name": "r²SCAN", "program": "dft", "known_error": "On alloys and other crystals with few anions or none in our tests, it missed measured formation enthalpies by 0.05 eV per atom and volumes by 1.5% on average."}, "notes": ["A learned potential took the relaxation's first steps, and DFT finished it. No distortion of lower symmetry was looked for, except any that an order of spins or orbitals brings, so the crystal may be unstable against one.", "The hull is built from a list of measured and predicted phases of these elements, in the same method. Most of those were relaxed by a learned potential and then loosely by DFT, which in a few left the potential's cell as it was.", "In our tests the cohesive energies of 22 transition metals missed by 0.4 eV per atom on average, and a compound carries its elements' errors in proportion.", "The states at the Fermi level are averaged over about 0.1 eV.", "A label such as B1 counts that element's sites, in the structure's order.", "r²SCAN puts the magnetic metals Cr, Fe and Co too low in energy beside many of their compounds, so one that has been made can seem unstable, most of all where that element is among its competing phases. In our tests, the formation energies of CoSb, Co₂P, Zr₂Co, HfCo₂, FeGe, FeSi and Cr₃Si lay about 0.1 to 0.2 eV per atom above measured ones, but those of Pt's alloys with Cr or Fe (CrPt₃, FePt, FePt₃ and Fe₃Pt) lay about as far below."], "structure": {"cell": {"a": 4.705, "b": 5.445, "c": 2.846}, "sites": [["Cr", "2a", 0, 0, 0], ["B", "4g", 0.1633, 0.3683, 0], ["B", "4g", 0.2256, 0.6804, 0]], "relaxed_in": "r²SCAN", "before_relaxation": {"source": "a calculated one from the Materials Project", "space_group": "Pnnm", "cell": {"a": 4.706, "b": 5.447, "c": 2.846}, "sites": [["Cr", "2a", 0, 0, 0], ["B", "4g", 0.1633, 0.3682, 0], ["B", "4g", 0.2252, 0.6802, 0]]}}, "values": {"formation_energy_eV_per_atom": -0.271, "energy_above_hull_meV_per_atom": 0, "cohesive_energy_eV_per_atom": 5.92, "band_gap_eV": 0.0, "states_at_fermi_level_per_eV_per_atom": 0.07, "unenhanced_sommerfeld_coefficient_mJ_per_K2_per_mol_of_atoms": 0.17, "density_g_per_cm3": 4.34, "volume_Å3_per_atom": 7.29, "magnetic_order": "none", "dimensions_of_bonding": 3, "is_polar": false, "nearest_neighbours_Å": {"B–B": 1.72, "Cr–B": 2.04}, "neighbours": {"Cr": "12 B at 2.04 to 2.25 Å", "B1": "5 B (4 at 1.72 to 1.85 and 1 at 2.10 Å) and 3 Cr (1 at 2.15 and 2 at 2.25 Å)", "B2": "4 B (1 at 1.72, 2 at 1.83 and 1 at 1.85 Å) and 3 Cr (1 at 2.04 and 2 at 2.16 Å)"}, "shortest_distances_of_other_pairs_Å": {"Cr–Cr": 2.85}, "lowest_mixture_of_other_formulas": [{"formula": "CrB2", "space_group": "P6/mmm", "share_of_atoms": 0.6, "formation_energy_eV_per_atom": -0.351, "structure_is_from": "the Materials Project"}, {"formula": "B", "share_of_atoms": 0.4}], "energy_above_that_mixture_meV_per_atom": -61}, "measured": ["The measured hardness is 24.8 GPa, a Vickers hardness, under 1.96 N, by microindentation, on an agglomerate of crystals (Knappschneider, thesis, 2014).", "Measured: density 4.25 g/cm³ (theoretical density).", "Measured: density 4.25 g/cm³ (orthorhombic).", "Measured on CrB4 (Immm): volume 7.45 Å³/atom (diffraction)."], "notes_on_the_results": {"notes": ["The formation energy is relative to antiferromagnetic bcc Cr and α-rhombohedral B.", "Another structure of this formula, one from the Materials Project in space group Immm, lies 9 meV per atom above the crystal.", "The relaxed crystal is itself among the listed phases, one from the Materials Project, and the Materials Project or the COD lists a sample in its space group.", "No lower state came from starting with parallel or opposed spins.", "It has no gap, as the valence and conduction bands overlap, by at least 0.52 eV."]}, "run_times": {"relaxation_and_ground_state": ["r²SCAN single point, 12 runs (10 atoms): from 5 s (504 k-points, light settings) to 45 s (360 k-points, spin-polarised, light settings) on 4 vCPUs (AMD EPYC), summing to 2.8 min.", "r²SCAN single point, 11 runs (spin-polarised, light settings): from 6 s (10 atoms, 450 k-points) to 39 s (20 atoms, 180 k-points) on 16 vCPUs (AMD EPYC), summing to 2.8 min.", "r²SCAN relaxation (10 atoms, 540 k-points, 6 steps): 17 s on 16 vCPUs (AMD EPYC).", "r²SCAN single point with band energies, 2 runs (10 atoms, 588 k-points): 5 s (bands at 470 k-points) and 20 s (bands at 1,580 k-points) on 16 vCPUs.", "r²SCAN single point with band energies, 2 runs (10 atoms, 588 k-points): 5 s (bands at 40 k-points) and 5 s (bands at 25 k-points) on 4 vCPUs (AMD EPYC).", "Together these used 68 vCPU-minutes."]}}